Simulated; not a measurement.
{"formula": "KAg3Se2", "space_group": "C2/m", "property": "elastic stiffness", "method": {"name": "r²SCAN, from the stresses under strains of about 1% with the atoms relaxed, at 0 K", "program": "dft", "known_error": "In our tests of r²SCAN on semiconductors and insulators without moments, the bulk modulus was typically 6% from the measured one (167 crystals), and the shear modulus 4%, mostly too high (57). The strained cells have tetrahedra with Blöchl's correction."}, "notes": ["The constants are the independent ones, in Voigt's notation, with x along a and y in the plane of a and b.", "The first three moduli are a polycrystal's, as Hill's means of Reuss's and Voigt's bounds, and they give the sound speeds and the Debye temperature. The hydrostatic bulk modulus is a single crystal's, in the limit of zero pressure. The minimum conductivity is Cahill's estimate of what vibrations alone would carry in the same solid fully disordered, at high temperature, and isn't the crystal's.", "An elastically stable crystal can still have unstable vibrations.", "The remaining notes are on the crystal's structure and ground state.", "r²SCAN puts Cu's and Ag's filled d levels too high, so such a compound's gap is typically 0.6 to 1.1 eV too narrow, and can close."], "caution": "Some of these results are doubtful; see the notes after them.", "values": {"bulk_modulus_GPa": 33.1, "shear_modulus_GPa": 11.4, "young_modulus_GPa": 30.6, "poisson_ratio": 0.35, "elastically_stable": true, "elastic_constants_GPa": {"C11": 63.9, "C12": 23.0, "C13": 21.6, "C22": 64.6, "C23": 23.9, "C33": 41.4, "C44": 12.1, "C55": 9.5, "C66": 10.3, "C15": -0.7, "C25": 3.0, "C35": 3.0, "C46": 6.8}, "density_g_per_cm3": 5.96, "hydrostatic_bulk_modulus_GPa": 32.1, "bulk_modulus_bounds_GPa": [32.1, 34.1], "shear_modulus_bounds_GPa": [9.6, 13.1], "universal_anisotropy_index": 1.9, "bulk_over_shear_modulus": 2.91, "young_moduli_along_x_y_z_GPa": [49.8, 48.4, 28.9], "linear_compressibilities_along_x_y_z_per_TPa": [7.4, 6.96, 16.8], "longitudinal_sound_speed_km_per_s": 2.84, "transverse_sound_speed_km_per_s": 1.38, "mean_sound_speed_km_per_s": 1.55, "debye_temperature_K": 160, "minimum_lattice_thermal_conductivity_W_per_m_K": 0.37}, "structure": {"cell": {"a": 16.548, "b": 4.363, "c": 8.874, "beta": 115.11}, "sites": [["K", "4i", 0.1347, 0, 0.0493], ["Ag", "4i", 0.0574, 0, 0.4048], ["Ag", "4i", 0.3123, 0, 0.563], ["Ag", "4i", 0.4074, 0, 0.3539], ["Se", "4i", 0.2037, 0, 0.7089], ["Se", "4i", 0.4843, 0, 0.79]], "relaxed_in": "r²SCAN", "starting_structure": "a measured one from the Crystallography Open Database"}, "ground_state": {"method": "r²SCAN", "program": "dft", "energy_above_hull_meV_per_atom": 0, "magnetic_order": "none"}, "notes_on_the_results": {"notes": ["The crystal is so anisotropic that its polycrystal's shear modulus, and what follows from that, is only a rough guide.", "The remaining notes are on the crystal's structure and ground state.", "Learned potentials relaxed some other structures of this formula and put them higher, and DFT didn't calculate them, so one may still be lower."]}, "run_times": {"this_property": ["r²SCAN relaxation in a fixed cell for the elastic constants, 8 runs (12 atoms, 1,183 k-points): from 48 s (4 steps) to 2.2 min (5 steps) on 16 vCPUs (AMD EPYC), summing to 11 min."]}}